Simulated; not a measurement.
{"formula": "FeCrV4O12", "space_group": "C2", "property": "band gap and magnetic moments under pressure", "method": {"name": "r²SCAN+U (U = 2.5 eV on Fe, 1 eV on Cr and 1 eV on V), from cells of slightly less and more volume with the shape and atoms relaxed, at 0 K", "program": "dft", "known_error": "In our tests of r²SCAN on nine mostly stiff crystals without moments, the gap's dE/d ln V was on average 1.0 eV from the measured one and its dE/dP 7 meV per GPa, though a soft crystal's error per GPa can be many times that, and those tests say nothing of a magnet's slopes."}, "notes": ["The remaining notes are on the crystal's structure and ground state.", "In our tests on oxides, the gap in r²SCAN with a U missed measured ones by 0.5 eV on average, and was about as often too wide as too narrow.", "r²SCAN+U can choose the wrong magnetic order, or give one to a crystal that really has none."], "caution": "Some of these results are doubtful; see the notes after them.", "structure": {"cell": {"a": 10.23, "b": 8.988, "c": 5.461, "beta": 110.12}, "sites": [["Fe", "2a", 0, 0.0018, 0], ["Cr", "2b", 0, 0.8339, 0.5], ["V", "4c", 0.2111, 0.3166, 0.0348], ["V", "4c", 0.2175, 0.5263, 0.561], ["O", "4c", 0.0998, 0.9878, 0.3859], ["O", "4c", 0.11, 0.8381, 0.8782], ["O", "4c", 0.1316, 0.6852, 0.4602], ["O", "4c", 0.1418, 0.3863, 0.7278], ["O", "4c", 0.1571, 0.4182, 0.2394], ["O", "4c", 0.1686, 0.1288, 0.0572]], "relaxed_in": "r²SCAN+U (U = 2.5 eV on Fe, 1 eV on Cr and 1 eV on V)", "starting_structure": "a calculated one from the Alexandria database"}, "values": {"gap_slope_with_pressure_meV_per_GPa": -11.0, "gap_slope_with_log_volume_eV": 0.74, "least_direct_gap_slope_with_log_volume_eV": -0.06, "log_moment_slope_with_log_volume": 0.14, "hydrostatic_bulk_modulus_GPa": 67.8}, "ground_state": {"method": "r²SCAN+U", "program": "dft", "energy_above_hull_meV_per_atom": 48, "band_gap_eV": 1.15, "magnetic_order": "ferrimagnetic"}, "notes_on_the_results": {"notes": ["With 2% less and more volume (steps of 0.02 in ln V), and the shape and atoms relaxed, in the same magnetic order, the pressure changes by +1.41 and −1.30 GPa, which is a bulk modulus of 67.8 GPa. Each 1% of volume changes a by 0.28%, b by 0.30% and c by 0.29%, and the angles too.", "The r²SCAN+U gap changes by −19 meV when squeezed and by +11 meV when stretched, so dE/d ln V is 0.74 eV and dE/dP is −11.0 meV per GPa. The two sides differ, so that slope is rough.", "The least direct gap changes by 0 meV when squeezed and by −3 meV when stretched, so its dE/d ln V is −0.06 eV and its dE/dP is 0.9 meV per GPa. The two sides differ, so that slope is rough.", "The integral of the spin density's size, which is 0.58 μB per atom, changes by −0.28% when squeezed and by +0.28% when stretched, so d ln m/d ln V is 0.14.", "A slope of under 1 eV in the volume is within the method's error, so even its sign is unsure."]}, "run_times": {"this_property": ["r²SCAN+U relaxation in a fixed cell, 9 runs (18 atoms, 168 k-points, spin-polarised): from 41 s (2 steps) to 1.7 min (6 steps) on 16 vCPUs (AMD EPYC), summing to 11 min.", "r²SCAN+U single point with band energies, 3 runs (18 atoms, 168 k-points, spin-polarised): from 33 s (bands at 62 k-points) to 37 s (bands at 63 k-points) on 16 vCPUs (AMD EPYC), summing to 1.8 min.", "Together these used 3.4 vCPU-hours."]}}